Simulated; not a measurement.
{"formula": "NiGa4Al", "space_group": "I4/mcm", "property": "orbital make-up of the electronic states", "method": {"name": "r²SCAN, with Löwdin's projections of the states", "program": "our DFT code", "known_error": "In our tests on 61 crystals, our DFT code and VASP agreed within 0.05 eV on a centre and 1 point on a share nine times in ten, but another choice of orbitals often changes a share by 10 to 60% of itself, and typically moves a centre by 0.1 eV, or by 0.3 for an early metal's d and 0.7 for a metal's p."}, "notes": ["Our DFT code projects the states on free atoms' orbitals, made orthogonal by Löwdin's method, and our own script averages over energy, so counts and shares are approximate.", "A shell's centre is the mean energy of the middle 80% of its filled states, over all its element's atoms, and its marks are the means around their 10% and 90% points. Its count includes its share of the bonds, so a formally empty shell has one too.", "Energies are from the Fermi level, and states are counted down to −12 eV, or −17 for Ga 4s, Ga 4p and Al 3p. A shell may have gaps between its marks, so its centre is a mean and needn't be a level. Weight in a distant band can pull a mark far out, and the centre too.", "Densities of states are of both spins, and are converged to about 5%, except beside narrow peaks and in dips. Those at the Fermi level are averaged over about 0.1 eV, so beside a steep edge they take in its tail.", "The rest of the states lies in shells that aren't named, such as most elements' outer s, or in no orbital, as between the atoms. Most metals' empty p shells aren't projected on, so their neighbours' counts and shares take in part of that weight."], "values": {"filled_shells": {"Ni 3d": {"electrons_per_atom": 8.8, "centre_eV": -2.72, "lower_mark_eV": -4.1, "upper_mark_eV": -1.6}, "Ga 4s": {"electrons_per_atom": 1.1, "centre_eV": -6.28, "lower_mark_eV": -10.6, "upper_mark_eV": -1.5}, "Ga 4p": {"electrons_per_atom": 2.1, "centre_eV": -4.25, "lower_mark_eV": -9.4, "upper_mark_eV": -0.9}, "Al 3p": {"electrons_per_atom": 2.0, "centre_eV": -4.89, "lower_mark_eV": -9.5, "upper_mark_eV": -1.4}}, "states_at_the_fermi_level_per_eV_per_atom": 0.17, "mean_states_per_eV_per_atom_in_ranges_from_the_fermi_level": {"−1.5 to 0 eV": 0.36, "−0.3 to 0 eV": 0.15, "0 to 0.3 eV": 0.19, "0 to 1.5 eV": 0.31}, "shares_at_the_fermi_level_percent": {"Ga 4p": 42, "Ga 4s": 23, "Ni 3d": 19, "Al 3p": 10, "the rest": 7}, "states_at_the_fermi_level_per_eV_per_atom_of_its_element": {"Ni 3d": 0.19, "Ga 4s": 0.058, "Ga 4p": 0.11, "Al 3p": 0.1}}, "structure": {"cell": {"a": 6.212, "c": 9.666}, "sites": [["Ni", "4a", 0, 0, 0.25], ["Ga", "16l", 0.1514, 0.6514, 0.1423], ["Al", "4c", 0, 0, 0]], "relaxed_in": "r²SCAN", "starting_structure": "a calculated one from the Alexandria database"}, "ground_state": {"method": "r²SCAN", "program": "our DFT code", "energy_above_hull_meV_per_atom": 48, "magnetic_order": "none"}, "notes_on_the_results": {"notes": ["Within 1.5 eV of the Fermi level the density of states, per eV and atom and averaged over about 0.1 eV, is highest (0.52) at −1.45 eV. Within 1.5 eV of the Fermi level it is lowest (0.14) at −0.10 eV."]}, "run_times": {"this_property": ["Our DFT code, r²SCAN single point with density of states (12 atoms, 8×8×8 k-mesh, 14×14×14 k-mesh for the density of states): 23 s on 16 vCPUs (AMD EPYC)."]}}